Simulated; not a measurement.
{"formula": "VS3", "space_group": "P2_1/m", "property": "magnetic ordering temperature, exchange couplings and magnons", "method": {"name": "r²SCAN linear response, with a classical Monte Carlo", "program": "The DFT code and UppASD 6.0.2"}, "notes": ["These values belong to the calculated collinear order, which may well not be the real one, and another order would have others.", "The spins are turned slightly, with all the electrons free to relax, and the energy is mapped on E = −Σ J e·e over pairs of unit vectors, so a positive J favours parallel spins.", "The model leaves out anisotropy, which can hold a collinear order against a small gain.", "The Curie–Weiss temperature is much rougher than an ordering temperature, and can have the wrong sign where couplings compete.", "A coupling's neighbours are the number of such pairs that an atom of its first site has, on average.", "With the same couplings, quantum spins S would have mean-field and Curie–Weiss temperatures (S + 1)/S times as large as these classical ones.", "The remaining notes are on the crystal's structure and ground state.", "Without a U, the gap in r²SCAN+rVV10 of a compound with moments on an open d shell can be several times too narrow.", "r²SCAN+rVV10 can choose the wrong magnetic order, or give one to a crystal that really has none."], "caution": "Some of these results are doubtful; see the notes after them.", "structure": {"cell": {"a": 4.859, "b": 3.341, "c": 8.851, "beta": 97.57}, "sites": [["V", "2e", 0.2143, 0.25, 0.3495], ["S", "2e", 0.0349, 0.25, 0.8182], ["S", "2e", 0.6263, 0.25, 0.8242], ["S", "2e", 0.7382, 0.25, 0.4535]], "relaxed_in": "r²SCAN+rVV10", "starting_structure": "a calculated one from the Alexandria database"}, "values": {"neel_temperature_K": 42, "mean_field_temperature_K": 136, "curie_weiss_temperature_K": -184, "model_keeps_the_order": false, "magnon_bandwidth_meV": null, "mean_spins_with_what_they_induce_μB": {"V": 0.87}, "chief_couplings": [{"pair": "V–V", "distance_Å": 3.34, "neighbours": 2, "spins": "opposed", "J_meV": -16.4}, {"pair": "V–V", "distance_Å": 3.96, "neighbours": 4, "spins": "half opposed", "J_meV": 0.4}, {"pair": "V–V", "distance_Å": 4.86, "neighbours": 2, "spins": "opposed", "J_meV": -3.4}, {"pair": "V–V", "distance_Å": 6.68, "neighbours": 2, "spins": "parallel", "J_meV": -2.3}, {"pair": "V–V", "distance_Å": 7.93, "neighbours": 4, "spins": "half opposed", "J_meV": -0.8}, {"pair": "V–V", "distance_Å": 10.02, "neighbours": 2, "spins": "opposed", "J_meV": -0.38}, {"pair": "V–V", "distance_Å": 10.02, "neighbours": 2, "spins": "half opposed", "J_meV": 0.0}]}, "ground_state": {"method": "r²SCAN+rVV10", "program": "dft", "energy_above_hull_meV_per_atom": 23, "magnetic_order": "antiferromagnetic"}, "notes_on_the_results": {"notes": ["In this calculation it is an insulator, with a gap of 0.53 eV. That is judged on a k-mesh, between whose points so narrow a gap may close.", "All of one atom's couplings add up to: V +35.1 meV. In such a sum each counts as positive where it favours this order. The model fades them out between 7 and 14 Å, and each sum is of the faded ones, though the chief couplings are given whole. In the model, parallel spins lie 41 meV per spin above this order, with the structure held.", "Cooling periodic samples in UppASD finds nothing that counts as another order, but minimising the model's energy in our own scripts finds a coplanar state, such as a spiral, 0.02 meV per spin below this order. That gain is 0.1% of that state's energy. In that state the V–V pairs at 7.93 Å that are opposed in this order have a mean cosine of 0.00, and the V–V pairs at 7.93 Å that are parallel in this order have a mean cosine of 0.00.", "In a classical Monte Carlo (UppASD) a sample that wasn't shaped for the lower state orders at 42 K, against 136 K in mean field. That state isn't the collinear order that was calculated, but is nearly level with it and has no net moment either, so those temperatures are taken for the crystal's. In one direction its order has next to no stiffness, since its layers or chains are hardly coupled or since couplings cancel, and a lone layer or chain of such spins never quite orders. So the Monte Carlo's figure is only an estimate: the temperature at which the order spreads across the finite sample that was simulated, or across one of its layers. Whether and where the real crystal orders would depend on its anisotropy and on quantum fluctuations, which are left out.", "The response is on a k-mesh of 96 points, with a smearing of 0.05 eV.", "The remaining notes are on the crystal's structure and ground state.", "Learned potentials relaxed some other structures of this formula and put them higher, and DFT didn't calculate them, so one may still be lower."]}, "run_times": {"this_property": ["r²SCAN single point (16 atoms, 60 k-points, spin-polarised, light settings): 6 s on 16 vCPUs (AMD EPYC).", "r²SCAN single point with exchange couplings (16 atoms, 96 k-points, spin-polarised): 9.4 min on 16 vCPUs (Intel Xeon).", "UppASD, classical Heisenberg Monte Carlo temperature scan with the model's ground state and spin waves (4 spins and 332 couplings per cell, supercells of some thousands of spins): 3.8 min on 2 vCPUs (AMD EPYC).", "Together these used 2.7 vCPU-hours."]}}